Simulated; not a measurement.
{"formula": "Cu2P7", "space_group": "C2/m", "property": "dielectric response", "method": {"name": "r²SCAN perturbation theory, at 0 K", "program": "dft", "known_error": "In our tests against measurements, in r²SCAN, electronic permittivities over 5, in transition metals' compounds, were typically 16% too high (12 crystals), and static ones under 20 in those compounds were 13% off (10, mostly measured at room temperature)."}, "notes": ["In our tests on crystals that have gaps under 1.5 eV and no Pb or Bi, the electronic permittivity was up to 40% off.", "Our six compounds of Cu had electronic permittivities 15 to 38% too high.", "The indices and the reflectance, at normal incidence, hold well below the gap and above the vibrations, and the polarisability is by Clausius and Mossotti's relation. A single permittivity is a mean over directions, and the single index and the reflectance follow from the mean electronic permittivity. The principal indices are listed lowest first, and the birefringence is their spread.", "Tensors have x along a and y in the plane of a and b, and a Born tensor is that of the atom at its site's listed position, with a row for each direction of the field. An element's sites are numbered in the structure's order.", "The listed frequencies are harmonic, at Γ and transverse, with each degenerate set given once. Stability away from Γ wasn't calculated."], "caution": "Some of these results are doubtful; see the notes after them.", "structure": {"cell": {"a": 12.646, "b": 7.243, "c": 14.646, "beta": 107.51}, "sites": [["Cu", "4i", 0.0337, 0, 0.3557], ["Cu", "4i", 0.1562, 0, 0.9669], ["Cu", "4i", 0.2813, 0, 0.5732], ["Cu", "4i", 0.3809, 0, 0.2061], ["P", "4i", 0.1042, 0, 0.796], ["P", "4i", 0.2233, 0, 0.4074], ["P", "4i", 0.3462, 0, 0.0442], ["P", "4i", 0.472, 0, 0.6445], ["P", "8j", 0.0192, 0.2538, 0.5781], ["P", "8j", 0.0924, 0.2646, 0.0181], ["P", "8j", 0.1195, 0.3425, 0.1692], ["P", "8j", 0.2017, 0.2422, 0.6225], ["P", "8j", 0.2053, 0.2346, 0.7758]], "relaxed_in": "r²SCAN", "starting_structure": "a calculated one from the Materials Project"}, "values": {"static_permittivity": 13.1, "electronic_permittivity": 12.8, "ionic_permittivity": 0.32, "refractive_index": 3.58, "principal_refractive_indices": [3.55, 3.586, 3.595], "birefringence": 0.045, "reflectance_below_the_gap": 0.317, "electronic_polarisability_Å3_per_formula_unit": 30.4, "static_permittivity_tensor": [[12.9, 0, 0.2], [0, 13.3, 0], [0.2, 0, 13.2]], "electronic_permittivity_tensor": [[12.6, 0, 0.1], [0, 12.9, 0], [0.1, 0, 12.9]], "born_charges_e": [{"site": "Cu1", "mean": 0.01, "tensor": [[0.05, 0, 0.11], [0, -0.25, 0], [0.21, 0, 0.24]]}, {"site": "Cu2", "mean": -0.02, "tensor": [[-0.07, 0, 0.03], [0, -0.36, 0], [0.14, 0, 0.37]]}, {"site": "Cu3", "mean": -0.37, "tensor": [[-0.21, 0, 0.25], [0, -0.71, 0], [0.13, 0, -0.2]]}, {"site": "Cu4", "mean": 0.08, "tensor": [[0.13, 0, 0.32], [0, -0.16, 0], [0.11, 0, 0.28]]}, {"site": "P1", "mean": -0.63, "tensor": [[-0.4, 0, -0.26], [0, -0.64, 0], [-0.01, 0, -0.85]]}, {"site": "P2", "mean": -0.23, "tensor": [[0.26, 0, -0.19], [0, -0.2, 0], [-0.24, 0, -0.76]]}, {"site": "P3", "mean": -0.63, "tensor": [[-1.04, 0, -0.85], [0, -0.75, 0], [-0.62, 0, -0.09]]}, {"site": "P4", "mean": -0.58, "tensor": [[-0.22, 0, -0.16], [0, -0.86, 0], [-0.57, 0, -0.65]]}, {"site": "P5", "mean": 0.29, "tensor": [[-0.04, -0.14, 0.19], [-0.31, 0.55, 0.46], [0.17, 0.06, 0.37]]}, {"site": "P6", "mean": 0.43, "tensor": [[0.47, -0.25, 0.38], [-0.13, 0.62, 0.21], [0.04, 0.31, 0.18]]}, {"site": "P7", "mean": -0.14, "tensor": [[0.33, -0.2, -0.08], [-0.7, -0.61, 0.16], [0.06, -0.28, -0.15]]}, {"site": "P8", "mean": 0.37, "tensor": [[0.25, -0.08, -0.13], [0.05, 0.55, -0.09], [-0.16, -0.47, 0.32]]}, {"site": "P9", "mean": 0.24, "tensor": [[-0.25, -0.22, 0], [-0.11, 0.86, -0.32], [0.32, -0.25, 0.11]]}], "infrared_active_frequencies_cm-1": [70, 72, 94, 109, 111, 118, 119, 127, 132, 134, 146, 151, 169, 171, 186, 188, 192, 205, 206, 232, 236, 272, 281, 288, 289, 292, 296, 299, 318, 335, 341, 363, 381, 397, 408, 415, 416, 422, 425, 432, 437, 438, 446, 449, 455, 457, 458, 471, 480, 483, 495], "permittivity_that_each_adds": [0.01, 0.0, 0.01, 0.0, 0.0, 0.02, 0.0, 0.01, 0.0, 0.0, 0.01, 0.0, 0.0, 0.0, 0.0, 0.0, 0.0, 0.0, 0.02, 0.0, 0.0, 0.02, 0.03, 0.05, 0.0, 0.0, 0.01, 0.0, 0.0, 0.01, 0.0, 0.02, 0.0, 0.0, 0.0, 0.0, 0.0, 0.02, 0.0, 0.0, 0.0, 0.0, 0.0, 0.01, 0.0, 0.0, 0.01, 0.0, 0.0, 0.0, 0.0], "other_optical_frequencies_cm-1": [74, 76, 91, 97, 103, 105, 114, 117, 118, 120, 122, 125, 132, 138, 147, 157, 161, 170, 189, 200, 204, 215, 234, 251, 266, 277, 281, 286, 290, 290, 292, 294, 307, 329, 344, 378, 382, 409, 413, 418, 423, 428, 429, 435, 436, 445, 452, 454, 461, 468, 473, 476, 492, 503], "highest_polar_longitudinal_frequency_cm-1": 495}, "ground_state": {"method": "r²SCAN", "program": "dft", "energy_above_hull_meV_per_atom": 0, "magnetic_order": "none"}, "notes_on_the_results": {"notes": ["The k-mesh may be coarse for the vibrations. It wasn't refined further, since a small error in their forces would change the static permittivity by under 4%.", "The least direct gap is only 0.80 eV in r²SCAN, whose gaps are usually too narrow, so the electronic permittivity and the figures that grow with it may be too large. In our tests r²SCAN's ε∞ was 7% above measurement in GaAs, but 29% in Cu₂O, whose band edge has d states.", "Of the 0.32 that the ions add to the mean permittivity, 0.05 comes from the vibration at 288 cm⁻¹ (kinetic energy 88% P and 12% Cu) and 0.03 from that at 281 cm⁻¹ (81% P and 19% Cu). The polar vibrations' mean frequency, weighted by what each adds and taken over inverse squares, is 202 cm⁻¹. That leaves out those under 94 cm⁻¹, which together add only 0.01.", "The lowest optical vibration's kinetic energy is 57% P and 43% Cu, and the highest one's 100% P.", "The structure's symmetry forbids piezoelectricity.", "The remaining notes are on the crystal's structure and ground state.", "At its size, the gap in r²SCAN is typically 20 to 40% too narrow, by our tests, and can be under half the real one."]}, "run_times": {"this_property": ["r²SCAN DFPT Γ-point phonons, permittivity and Born charges with their ground state (36 atoms, 64 k-points, further k-points of its own for the field's response): 10 min on 16 vCPUs (Intel Xeon 6975P-C)."]}}